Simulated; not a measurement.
{"material": "amorphous B₆₁C₃₃H₆ at 1.824 g/cm³", "family": "covalent amorphous films", "design": {"base": "B", "second": "H", "second_percent": 6, "third": "C", "third_percent": 33, "fourth": null, "fourth_percent": 0, "packing": 68}, "nominal_atomic_percent": {"B": 61.0, "C": 33.0, "H": 6.0}, "method": "One cell of this glass, which learned potentials quenched from the melt and DFT then relaxed. One cell's values scatter about the glass's. Springs hindered gas molecules from forming while it was hot, and where there is Si they also hinder any O from bonding to C or H. The density is an input. So fast a quench leaves far more dangling bonds than a real film has, and the composition may really crystallise or unmix. VASP then calculated the cells in r²SCAN+rVV10 at one k-point, without spin. A cell counts as relaxed if no force is over 0.15 eV/Å. A learned potential proposes how the ions follow a strain or a field, and directions in which it slides are pinned. That can leave one cell's modulus a fifth too high. The moduli are Voigt's averages, an upper bound. Neighbours are counted within 0.4 Å of the sum of their covalent radii but not across four-membered rings, and their means are over the atoms other than hydrogen. The mean bond length averages each kind of bond's median, and leaves out bonds to hydrogen. The formation energy is from the elements' crystals and molecules, whose runs had their own cutoff and k-meshes, with no correction. The electrons' responses are plain r²SCAN's. The spectrum is of independent electrons on a finer mesh, with the empty bands raised by HSE06's shift. The index is at 633 nm, from ε∞ in a finite field, with that spectrum's dispersion. A defect's absorption can pull a cell's index below √ε∞.", "check_against_measurements": {"summary": "Against measurements on deposited films, at their measured densities, this method's mean error, and its root-mean-square error in a change, were: Young's modulus 15% high and 31% (9 cases, and 4 with no value); index 31% high and 76% (10 cases, and 7 with no value); dielectric constant κ 4% low and 23% (13 cases, and 1 with no value). Over amorphous materials of all sorts, they were 1% high and 2% for 50 bond lengths, and 1% high and 13% for 53 coordination numbers. The index did no better than predicting no change. No formation energy or thermal conductivity was compared.", "properties": {"Young's modulus": {"bar": "missed, with an error in a change of 31%, against a bar of 22% and 143% for predicting no change", "least_change_taken_as_resolved": "37%"}, "dielectric constant κ": {"bar": "missed, with an error in a change of 23%, against a bar of 15% and 40% for predicting no change", "least_change_taken_as_resolved": "27%"}, "mean bond length": {"bar": "missed, with an error in a change of 2.7% among films, against a bar of 2% and 22% for predicting no change", "least_change_taken_as_resolved": "4%"}, "mean coordination number": {"bar": "missed, with an error in a change of 13% (15% among films), against a bar of 10% and 69% for predicting no change", "least_change_taken_as_resolved": "17%"}}, "failed": {"refractive index": "an error in a change of 76%, against a bar of 3.5% and 18% for predicting no change"}}, "atoms_in_the_cell": {"B": 64, "C": 34, "H": 6}, "density_g_per_cm3": 1.824, "youngs_modulus_gpa": 179.241, "mean_coordination": 4.367, "mean_bond_length_angstrom": 1.683, "formation_energy_ev_per_atom": 0.331, "pressure_gpa": -2.949, "bulk_modulus_gpa": 124.939, "shear_modulus_gpa": 71.077, "failures": [], "structure_from_the_learned_potential": {"cubic_cell_side_angstrom": 10.024, "positions_angstrom": {"B": [[1.448, 0.029, 8.539], [2.497, 8.976, 0.695], [6.521, 0.75, 7.331], [3.433, 3.391, 8.764], [4.449, 9.597, 2.882], [4.164, 6.995, 3.836], [2.629, 2.26, 0.154], [9.884, 1.824, 3.323], [9.621, 9.38, 0.316], [7.617, 2.745, 6.392], [1.637, 8.214, 6.668], [0.501, 1.522, 8.255], [1.069, 5.361, 6.038], [4.76, 0.534, 5.114], [5.314, 5.123, 5.264], [0.152, 1.104, 4.933], [2.473, 6.332, 2.5], [1.152, 8.962, 3.429], [2.88, 3.824, 7.282], [1.328, 7.898, 5.037], [3.521, 5.523, 1.199], [1.948, 1.036, 5.158], [0.863, 8.107, 9.152], [0.053, 7.917, 2.426], [2.481, 7.786, 3.754], [1.023, 2.299, 5.881], [3.253, 0.611, 7.846], [1.235, 0.675, 3.592], [6.562, 9.221, 0.953], [8.879, 1.055, 8.303], [9.162, 8.924, 7.912], [1.188, 3.846, 4.939], [3.268, 4.933, 3.209], [1.222, 4.864, 9.392], [0.344, 4.982, 1.641], [6.668, 8.3, 7.435], [0.096, 7.609, 4.046], [3.108, 0.153, 6.045], [8.334, 5.21, 3.534], [9.722, 2.81, 4.832], [1.109, 2.82, 7.509], [3.283, 9.049, 7.91], [0.057, 6.778, 5.622], [5.724, 5.577, 2.699], [4.354, 7.974, 6.435], [1.436, 2.281, 2.606], [2.772, 1.655, 3.695], [0.912, 6.602, 1.628], [1.817, 7.99, 2.147], [2.505, 7.02, 0.895], [3.823, 1.587, 9.238], [2.685, 4.228, 0.199], [2.569, 2.759, 5.106], [4.552, 9.847, 8.94], [2.313, 3.536, 3.584], [0.425, 3.538, 3.425], [4.266, 3.007, 0.069], [4.042, 1.586, 6.486], [2.748, 5.929, 9.59], [2.876, 6.341, 7.931], [2.179, 1.809, 8.563], [1.128, 6.583, 9.871], [1.085, 4.491, 7.731], [0.109, 3.898, 6.399]], "C": [[8.609, 7.037, 6.289], [1.046, 3.988, 0.696], [6.087, 2.716, 5.995], [3.065, 7.715, 7.288], [4.618, 5.57, 3.886], [8.559, 9.774, 9.232], [5.737, 7.343, 6.646], [8.203, 4.93, 5.068], [2.286, 5.282, 6.998], [7.661, 6.043, 5.865], [7.663, 8.5, 1.802], [4.193, 9.12, 5.374], [3.99, 8.468, 3.994], [1.546, 2.74, 1.105], [8.684, 3.706, 5.709], [6.134, 9.637, 8.411], [7.12, 9.576, 9.494], [5.567, 1.354, 6.263], [5.039, 9.339, 1.39], [4.041, 9.377, 0.401], [7.842, 1.558, 7.369], [0.684, 8.824, 7.736], [9.027, 8.594, 1.539], [7.259, 6.12, 2.631], [9.492, 4.609, 2.783], [1.191, 9.446, 0.004], [5.071, 3.658, 5.784], [4.313, 1.003, 3.579], [5.311, 3.745, 0.934], [4.98, 4.962, 1.483], [7.133, 7.553, 2.764], [3.721, 3.06, 6.126], [8.156, 8.06, 7.158], [6.253, 6.209, 6.0]], "H": [[6.497, 7.948, 3.553], [6.281, 3.305, 1.153], [9.446, 0.287, 5.397], [7.641, 5.94, 1.625], [8.935, 1.559, 2.651], [4.961, 1.752, 3.115]]}}, "structure_relaxed_by_dft": {"cubic_cell_side_angstrom": 10.024, "positions_angstrom": {"B": [[1.233, 0.124, 8.671], [2.473, 8.989, 0.631], [6.499, 0.623, 7.195], [2.406, 3.517, 8.604], [4.531, 9.663, 2.786], [4.349, 7.061, 3.89], [2.628, 2.465, 0.033], [9.936, 1.836, 3.329], [9.554, 9.338, 0.33], [7.641, 2.66, 6.307], [1.843, 8.505, 6.694], [0.336, 1.543, 8.334], [1.096, 5.416, 5.997], [4.809, 0.546, 5.003], [5.403, 5.124, 5.195], [0.226, 1.136, 4.935], [2.412, 6.29, 2.464], [1.282, 9.011, 3.414], [3.104, 4.076, 7.25], [1.63, 8.168, 4.999], [3.454, 5.45, 1.154], [1.992, 1.104, 5.154], [0.869, 8.09, 9.11], [0.082, 7.964, 2.5], [2.62, 7.773, 3.662], [1.059, 2.353, 5.924], [3.387, 0.786, 7.992], [1.317, 0.757, 3.563], [6.533, 9.124, 0.905], [8.802, 0.963, 8.273], [9.166, 8.919, 7.835], [1.235, 3.857, 4.986], [3.216, 4.978, 3.254], [1.161, 4.862, 9.39], [0.299, 5.088, 1.762], [6.689, 8.31, 7.254], [0.239, 7.79, 4.181], [2.691, 9.755, 5.757], [8.168, 5.018, 3.499], [9.743, 2.796, 4.857], [0.964, 2.822, 7.599], [3.245, 9.237, 7.455], [0.103, 6.791, 5.564], [5.639, 5.511, 2.669], [4.401, 7.995, 6.314], [1.471, 2.366, 2.597], [2.851, 1.745, 3.724], [0.866, 6.658, 1.557], [1.849, 7.969, 2.132], [2.478, 6.99, 0.885], [3.966, 1.158, 9.705], [2.524, 4.2, 0.272], [2.644, 2.775, 5.186], [4.51, 9.664, 8.815], [2.335, 3.562, 3.633], [0.425, 3.539, 3.479], [4.425, 2.569, 0.271], [4.159, 1.76, 6.805], [2.73, 5.919, 9.562], [2.936, 6.388, 7.964], [2.022, 1.709, 8.608], [1.15, 6.611, 9.813], [1.044, 4.534, 7.761], [0.118, 3.888, 6.412]], "C": [[8.667, 7.028, 6.213], [0.872, 4.074, 0.733], [6.142, 2.67, 5.863], [3.212, 7.71, 7.265], [4.599, 5.583, 3.888], [8.503, 9.647, 9.205], [5.777, 7.384, 6.424], [8.167, 4.866, 5.009], [2.297, 5.382, 6.955], [7.731, 6.038, 5.786], [7.661, 8.447, 1.835], [4.145, 9.182, 5.278], [4.166, 8.507, 3.856], [1.517, 2.868, 1.079], [8.711, 3.68, 5.726], [6.098, 9.496, 8.354], [7.066, 9.443, 9.464], [5.519, 1.31, 6.17], [5.053, 9.377, 1.329], [3.97, 9.535, 0.314], [7.792, 1.444, 7.289], [0.702, 8.879, 7.739], [9.017, 8.626, 1.619], [7.144, 6.061, 2.514], [9.435, 4.597, 2.854], [1.121, 9.419, 0.037], [5.195, 3.665, 5.716], [4.392, 1.042, 3.515], [5.262, 3.598, 1.004], [4.879, 4.845, 1.491], [7.234, 7.452, 2.817], [3.835, 3.17, 6.207], [8.19, 8.081, 7.036], [6.323, 6.228, 5.857]], "H": [[6.876, 7.787, 3.795], [6.286, 3.285, 1.241], [9.573, 0.273, 5.397], [7.489, 5.874, 1.491], [8.985, 1.573, 2.659], [5.039, 1.818, 3.082]]}}, "run_times": ["melt and quenches on learned NEPs in LAMMPS, and an anneal on PET-MAD-S 1.6, 6 runs (101 to 105 atoms): 2,741 to 2,940 s each on 4 vCPUs (Intel Xeon).", "r²SCAN+rVV10 relaxation in VASP, 6 runs (101 to 105 atoms): 524 to 1,590 s each on 16 vCPUs (AMD EPYC, Intel Xeon).", "r²SCAN response to a field in VASP, 4 runs (101 to 105 atoms): 650 to 1,827 s each on 16 vCPUs (AMD EPYC, Intel Xeon).", "r²SCAN response to a field in VASP (again, by damped steps, as the Born charges had missed their sum rule), with no result: 8,344 s on 16 vCPUs (AMD EPYC).", "r²SCAN+rVV10 force constants in VASP, 2 runs (104 to 105 atoms): 619 to 751 s each on 16 vCPUs (AMD EPYC).", "r²SCAN+rVV10 elastic constants in VASP, 5 runs (101 to 105 atoms): 831 to 1,391 s each on 16 vCPUs (AMD EPYC).", "HSE06 levels in VASP, 4 runs (101 to 105 atoms): 54 to 104 s each on 16 vCPUs (AMD EPYC, Intel Xeon).", "r²SCAN optical spectrum in VASP, 4 runs (101 to 105 atoms): 202 to 369 s each on 16 vCPUs (AMD EPYC, Intel Xeon).", "r²SCAN response to a field in VASP (again, by damped steps, as the Born charges had missed their sum rule) (101 atoms): 5,114 s on 16 vCPUs (AMD EPYC).", "r²SCAN+rVV10 force constants in VASP, with no result, 2 runs: 373 to 518 s each on 16 vCPUs (AMD EPYC).", "r²SCAN+rVV10 elastic constants in VASP, with no result: 250 s on 16 vCPUs (Intel Xeon)."]}